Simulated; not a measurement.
{"formula": "Pd3AgAu4", "space_group": "I4/mmm", "property": "orbital make-up of the electronic states", "method": {"name": "r²SCAN, with Löwdin's projections of the states", "program": "our DFT code", "known_error": "In our tests on 61 crystals, our DFT code and VASP agreed within 0.05 eV on a centre and 1 point on a share nine times in ten, but another choice of orbitals often changes a share by 10 to 60% of itself, and typically moves a centre by 0.1 eV, or by 0.3 for an early metal's d and 0.7 for a metal's p."}, "notes": ["Our DFT code projects the states on free atoms' orbitals, made orthogonal by Löwdin's method, and our own script averages over energy, so counts and shares are approximate.", "A shell's centre is the mean energy of the middle 80% of its filled states, over all its element's atoms, and its marks are the means around their 10% and 90% points. Its count includes its share of the bonds, so a formally empty shell has one too.", "Energies are from the Fermi level, and states are counted down to −12 eV. A shell may have gaps between its marks, so its centre is a mean and needn't be a level. Weight in a distant band can pull a mark far out, and the centre too.", "Densities of states are of both spins, and are converged to about 5%, except beside narrow peaks and in dips. Those at the Fermi level are averaged over about 0.1 eV, so beside a steep edge they take in its tail.", "The rest of the states lies in shells that aren't named, such as most elements' outer s, or in no orbital, as between the atoms. Most metals' empty p shells aren't projected on, so their neighbours' counts and shares take in part of that weight.", "These states are calculated without spin–orbit coupling, which would split Au 5d."], "values": {"filled_shells": {"Pd 4d": {"electrons_per_atom": 9.5, "centre_eV": -2.02, "lower_mark_eV": -4.8, "upper_mark_eV": -0.7}, "Ag 4d": {"electrons_per_atom": 9.9, "centre_eV": -4.24, "lower_mark_eV": -5.8, "upper_mark_eV": -2.3}, "Au 5d": {"electrons_per_atom": 9.7, "centre_eV": -4.03, "lower_mark_eV": -5.7, "upper_mark_eV": -1.6}}, "states_at_the_fermi_level_per_eV_per_atom": 0.34, "mean_states_per_eV_per_atom_in_ranges_from_the_fermi_level": {"−1.5 to 0 eV": 1.44, "−0.3 to 0 eV": 0.41, "0 to 0.3 eV": 0.26, "0 to 1.5 eV": 0.26}, "shares_at_the_fermi_level_percent": {"Pd 4d": 49, "Au 5d": 15, "Ag 4d": 1, "the rest": 35}, "states_at_the_fermi_level_per_eV_per_atom_of_its_element": {"Pd 4d": 0.44, "Ag 4d": 0.039, "Au 5d": 0.099}}, "structure": {"cell": {"a": 4.061, "c": 15.941}, "sites": [["Pd", "2a", 0, 0, 0], ["Pd", "4e", 0, 0, 0.2498], ["Ag", "2b", 0, 0, 0.5], ["Au", "8g", 0, 0.5, 0.1267]], "relaxed_in": "r²SCAN", "starting_structure": "a calculated one from the Open Quantum Materials Database"}, "ground_state": {"method": "r²SCAN", "program": "our DFT code", "energy_above_hull_meV_per_atom": 4, "magnetic_order": "none"}, "notes_on_the_results": {"notes": ["Within 1.5 eV of the Fermi level the density of states, per eV and atom and averaged over about 0.1 eV, is highest (2.24) at −0.80 eV. Within 1.5 eV of the Fermi level it is lowest (0.23) at +0.25 eV."]}, "run_times": {"this_property": ["Our DFT code, r²SCAN single point with density of states (8 atoms, 9×9×9 k-mesh, 17×17×17 k-mesh for the density of states): 26 s on 16 vCPUs (AMD EPYC)."]}}